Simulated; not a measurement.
{"series": "Capture at the levels of Be_Si in silicon", "what_changes": "the charge", "about": "These values are gathered from the members' own records, and the series may have further members that aren't given here. A pair of members is compared in the methods that have both. The methods disagree on it if two put it in opposite orders, each by more than any stated margin, and it's otherwise too close to tell if one is within that margin. Signs are counted likewise. A percentage is null where the mean size is within the margin. Agreement between methods doesn't show that they're right.", "quantities": [{"quantity": "the level above the valence band, in eV", "methods_and_checks": ["DFT, in supercells of 120 to 224 sites, with the screened hybrid HSE06, r²SCAN with 1/ε∞ of exact exchange (DD-r²SCAN), the middle-range hybrid HISS and plain r²SCAN. Each has its own band edges and its own curves, along the line between the two charges' minima. A small v is a vacancy. HSE06's levels passed their lab check, missing 55 measured ones, mostly in Si, Ge and GaN, by 0.13 eV on average (10% of the gap), while HISS's and r²SCAN's failed it. HSE06's differences within a host missed by 0.14 eV, nearly their own mean size, its only three in oxides were about 0.4 eV too shallow, and no gate oxide or silicon nitride was checked."], "members": [{"member": "(0/-1)", "note": "Its own record has further notes.", "HSE06": 0.08, "DD-r²SCAN": 0.12}, {"member": "(-1/-2)", "note": "Its own record has further notes.", "HSE06": 0.4, "DD-r²SCAN": 0.43, "HISS": 0.59}], "agreement": {"margin": 0.03, "all methods": {"on_each_member's_sign": {"agree": 2, "disagree": 0}, "on_each_pair's_order": {"agree": 1, "disagree": 0}}, "DD-r²SCAN against HSE06": {"on_each_member's_sign": {"agree": 2, "disagree": 0}, "on_each_pair's_order": {"agree": 1, "disagree": 0}, "mean_difference": 0.035, "mean_absolute_difference_as_percent_of_the_mean_size": 14.6, "mean_absolute_difference_in_changes_between_members_as_percent_of_their_mean_size": 3.1}}}, {"quantity": "the mean of the two charges' relaxation energies, in eV", "methods_and_checks": ["DFT, in supercells of 120 to 224 sites, with the screened hybrid HSE06, r²SCAN with 1/ε∞ of exact exchange (DD-r²SCAN), the middle-range hybrid HISS and plain r²SCAN. Each has its own band edges and its own curves, along the line between the two charges' minima. A small v is a vacancy. These missed their lab check: 20 in HSE06, mostly in GaN, were too large by 0.17 eV on average (53% of their mean), as an offset and not a factor, though changes within a host were good to 28%."], "members": [{"member": "(0/-1)", "note": "Its own record has further notes.", "HSE06": 0.02, "DD-r²SCAN": 0.02}, {"member": "(-1/-2)", "note": "Its own record has further notes. HSE06's and DD-r²SCAN's rest on an extended curve.", "HSE06": 0.14, "DD-r²SCAN": 0.1, "HISS": 0.22}], "agreement": {"margin": 0.03, "all methods": {"on_each_member's_sign": {"agree": 1, "disagree": 0, "too_close_to_tell": 1}, "on_each_pair's_order": {"agree": 1, "disagree": 0}}, "DD-r²SCAN against HSE06": {"on_each_member's_sign": {"agree": 1, "disagree": 0, "too_close_to_tell": 1}, "on_each_pair's_order": {"agree": 1, "disagree": 0}, "mean_difference": -0.02, "mean_absolute_difference_as_percent_of_the_mean_size": 25.0, "mean_absolute_difference_in_changes_between_members_as_percent_of_their_mean_size": 33.3}}}]}